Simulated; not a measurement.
{"formula": "C14H8S4", "space_group": "Cc", "property": "band gap", "method": {"name": "HSE06, without phonons or spin–orbit coupling, but for the values that name the coupling", "program": "dft", "known_error": ""}, "notes": ["HSE06's band edges were sought on its k-mesh, at points where the ground state's bands lie at or near their edges, and where its own levels pointed to a narrower gap. So a place that symmetry doesn't fix is usually taken from those bands, and is only rough.", "Coordinates of k are in the reciprocal axes of the conventional cell."], "values": {"band_gap_eV": 2.83, "gap_type": "direct", "valence_top_at": "near k = (0.14, 0.57, 0.09)", "conduction_bottom_at": "near k = (0.14, 0.57, 0.09)", "least_direct_gap_eV": 2.83, "band_gap_with_spin_orbit_eV": 2.83}, "structure": {"cell": {"a": 15.15, "b": 11.358, "c": 7.718, "beta": 112.62}, "sites": [["C", "4a", 0, 0.0125, 0], ["C", "4a", 0.0096, 0.4248, 0.5341], ["C", "4a", 0.0263, 0.3132, 0.6181], ["C", "4a", 0.0313, 0.2395, 0.1539], ["C", "4a", 0.0898, 0.0647, 0.0547], ["C", "4a", 0.1054, 0.1774, 0.1313], ["C", "4a", 0.1823, 0.3693, 0.5737], ["C", "4a", 0.268, 0.366, 0.5576], ["C", "4a", 0.3487, 0.0802, 0.0201], ["C", "4a", 0.3652, 0.1909, 0.1037], ["C", "4a", 0.4209, 0.0215, 0.9859], ["C", "4a", 0.426, 0.4264, 0.5245], ["C", "4a", 0.4418, 0.3126, 0.6009], ["C", "4a", 0.4542, 0.2443, 0.1547], ["H", "4a", 0.0437, 0.3271, 0.2142], ["H", "4a", 0.1473, 0.0155, 0.038], ["H", "4a", 0.1753, 0.2181, 0.1755], ["H", "4a", 0.2792, 0.0387, 0.9793], ["H", "4a", 0.3087, 0.2376, 0.1283], ["H", "4a", 0.408, 0.0642, 0.4193], ["H", "4a", 0.4673, 0.33, 0.2214], ["H", "4a", 0.4881, 0.4247, 0.9405], ["S", "4a", 0.1063, 0.4917, 0.5025], ["S", "4a", 0.1414, 0.2557, 0.6781], ["S", "4a", 0.3116, 0.4847, 0.4681], ["S", "4a", 0.3447, 0.2441, 0.6284]], "relaxed_in": "r²SCAN+rVV10", "starting_structure": "a measured one from the Crystallography Open Database"}, "ground_state": {"method": "r²SCAN+rVV10", "program": "dft", "energy_above_hull_meV_per_atom": 199, "band_gap_eV": 2.05, "magnetic_order": "none"}, "notes_on_the_results": {"notes": ["The valence bands are as high at a point near k = (0, 0.59, 0), to within 0.01 eV.", "The conduction bands are as low at a point near k = (0.2, 0.54, 0.25), to within 0.01 eV.", "Spin–orbit coupling doesn't change the gap in r²SCAN on this structure, and so is taken not to change HSE06's.", "The remaining notes are on the crystal's structure and ground state.", "Its volume ends 6% smaller than in the measured structure from which it began. The calculation leaves out thermal and zero-point expansion."]}, "run_times": {"this_property": ["HSE06 single point with band energies (52 atoms, 18 k-points, bands at 7 k-points): 82 s on 32 vCPUs (Intel Xeon).", "r²SCAN single point, 2 runs (52 atoms): 12 s (18 k-points) and 13 s (75 k-points) on 16 vCPUs.", "r²SCAN single point with band energies, 3 runs (52 atoms, 18 k-points): from 34 s (bands at 30 k-points) to 45 s (bands at 52 k-points) on 16 vCPUs (Intel Xeon), summing to 1.9 min.", "r²SCAN+SOC single point with band energies (52 atoms, 18 k-points, with a search for the band edges over many further k-points): 3.1 min on 16 vCPUs (Intel Xeon).", "Together these used 2.2 vCPU-hours.", "Of these, the runs added for a study of the band edges with spin–orbit coupling (methods run: r²SCAN, r²SCAN+SOC) used 87 vCPU-minutes.", "A calculation may also rest on runs that weren't added for it."]}}